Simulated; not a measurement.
{"series": "recombinative desorption, as the site changes (reaction: Br* + H* → HBr(g); crystal: Si; face: (001)-2×1 with rebonded SB steps; cover of the other sites: H)", "what_changes": "the site", "about": "These values are gathered from the members' own records, and the series may have further members that aren't given here. A pair of members is compared in the methods that have both. The methods disagree on it if two put it in opposite orders, each by more than any stated margin, and it's otherwise too close to tell if one is within that margin. Signs are counted likewise. A percentage is null where the mean size is within the margin. Agreement between methods doesn't show that they're right.", "quantities": [{"quantity": "the largest rise on the whole way from the reactants to the products, any desorption included, in eV", "methods_and_checks": [{"for": ["at the two atoms of the upper terrace's last dimer (Si–Br and Si–H)"], "about": "Plane-wave PAW DFT on slabs in the DFT code, with no zero-point terms. A learned potential proposed the structures, r²SCAN+rVV10 converged them, and any other method is a single point on those. This sort of step missed our check against measurements. Against 6 measured barriers to the desorption of H₂ from Si, Ge and diamond, and of HCl and HBr from Ge, with zero-point terms added and the lowest of our mechanisms for each, r²SCAN+rVV10 was off by 0.33 eV on average (15% of their mean size), and too high in 4. On the same structures the error was 0.34 eV (15%) in HSE06-D3(BJ), 0.43 eV (19%) in rev-vdW-DF2, 0.49 eV (21%) in RPBE. Of 8 differences over 0.3 eV between those cases, r²SCAN+rVV10 had the right sign in 8, and was off by 0.63 eV (39%) on average. Most of the references rest on desorption peaks with an assumed prefactor, and are uncertain by about 15%. The largest misses, on diamond, are each for one mechanism. RPBE has no dispersion term, so can put a state that dispersion binds, as it does a large adsorbed molecule, far too high. The methods' agreement is therefore also counted without it. A value “on a cluster” is a hybrid's on the slab, corrected to the named method on a cluster that is cut from it, and so isn't independent of that hybrid's."}, {"for": ["at two neighbouring rebonded atoms at a step's foot (Si–Br and Si–H)"], "about": "Plane-wave PAW DFT on slabs in the DFT code, with no zero-point terms. A learned potential proposed the structures, r²SCAN+rVV10 converged them, and any other method is a single point on those. This sort of step missed our check against measurements. Against 6 measured barriers to the desorption of H₂ from Si, Ge and diamond, and of HCl and HBr from Ge, with zero-point terms added and the lowest of our mechanisms for each, r²SCAN+rVV10 was off by 0.33 eV on average (15% of their mean size), and too high in 4. On the same structures the error was 0.34 eV (15%) in HSE06-D3(BJ), 0.43 eV (19%) in rev-vdW-DF2, 0.49 eV (21%) in RPBE. Of 8 differences over 0.3 eV between those cases, r²SCAN+rVV10 had the right sign in 8, and was off by 0.63 eV (39%) on average. Most of the references rest on desorption peaks with an assumed prefactor, and are uncertain by about 15%. The largest misses, on diamond, are each for one mechanism. RPBE has no dispersion term, so can put a state that dispersion binds, as it does a large adsorbed molecule, far too high. The methods' agreement is therefore also counted without it."}], "members": [{"member": "at the two atoms of the upper terrace's last dimer (Si–Br and Si–H)", "note": "Its own record lists a doubt. In one of its states a bare dimer is flat, and the methods disagree on what that costs.", "r²SCAN+rVV10": 3.0, "HSE06-D3(BJ)": 3.01, "rev-vdW-DF2": 2.8, "RPBE": 2.55}, {"member": "at two neighbouring rebonded atoms at a step's foot (Si–Br and Si–H)", "note": "No saddle was found.", "r²SCAN+rVV10": 3.25, "HSE06-D3(BJ)": 3.28, "rev-vdW-DF2": 3.18, "RPBE": 2.82}], "agreement": {"margin": 0.03, "all methods but RPBE": {"on_each_member's_sign": {"agree": 2, "disagree": 0}, "on_each_pair's_order": {"agree": 1, "disagree": 0}}, "all methods": {"on_each_member's_sign": {"agree": 2, "disagree": 0}, "on_each_pair's_order": {"agree": 1, "disagree": 0}}, "HSE06-D3(BJ) against r²SCAN+rVV10": {"on_each_member's_sign": {"agree": 2, "disagree": 0}, "on_each_pair's_order": {"agree": 1, "disagree": 0}, "mean_difference": 0.02, "mean_absolute_difference_as_percent_of_the_mean_size": 0.6, "mean_absolute_difference_in_changes_between_members_as_percent_of_their_mean_size": 8.0}, "rev-vdW-DF2 against r²SCAN+rVV10": {"on_each_member's_sign": {"agree": 2, "disagree": 0}, "on_each_pair's_order": {"agree": 1, "disagree": 0}, "mean_difference": -0.135, "mean_absolute_difference_as_percent_of_the_mean_size": 4.3, "mean_absolute_difference_in_changes_between_members_as_percent_of_their_mean_size": 52.0}, "RPBE against r²SCAN+rVV10": {"on_each_member's_sign": {"agree": 2, "disagree": 0}, "on_each_pair's_order": {"agree": 1, "disagree": 0}, "mean_difference": -0.44, "mean_absolute_difference_as_percent_of_the_mean_size": 14.1, "mean_absolute_difference_in_changes_between_members_as_percent_of_their_mean_size": 8.0}}}, {"quantity": "the reaction energy, in eV", "methods_and_checks": [{"for": ["at the two atoms of the upper terrace's last dimer (Si–Br and Si–H)"], "about": "Plane-wave PAW DFT on slabs in the DFT code, with no zero-point terms. A learned potential proposed the structures, r²SCAN+rVV10 converged them, and any other method is a single point on those. This sort of step missed our check against measurements. Against 6 measured barriers to the desorption of H₂ from Si, Ge and diamond, and of HCl and HBr from Ge, with zero-point terms added and the lowest of our mechanisms for each, r²SCAN+rVV10 was off by 0.33 eV on average (15% of their mean size), and too high in 4. On the same structures the error was 0.34 eV (15%) in HSE06-D3(BJ), 0.43 eV (19%) in rev-vdW-DF2, 0.49 eV (21%) in RPBE. Of 8 differences over 0.3 eV between those cases, r²SCAN+rVV10 had the right sign in 8, and was off by 0.63 eV (39%) on average. Most of the references rest on desorption peaks with an assumed prefactor, and are uncertain by about 15%. The largest misses, on diamond, are each for one mechanism. RPBE has no dispersion term, so can put a state that dispersion binds, as it does a large adsorbed molecule, far too high. The methods' agreement is therefore also counted without it. A value “on a cluster” is a hybrid's on the slab, corrected to the named method on a cluster that is cut from it, and so isn't independent of that hybrid's."}, {"for": ["at two neighbouring rebonded atoms at a step's foot (Si–Br and Si–H)"], "about": "Plane-wave PAW DFT on slabs in the DFT code, with no zero-point terms. A learned potential proposed the structures, r²SCAN+rVV10 converged them, and any other method is a single point on those. This sort of step missed our check against measurements. Against 6 measured barriers to the desorption of H₂ from Si, Ge and diamond, and of HCl and HBr from Ge, with zero-point terms added and the lowest of our mechanisms for each, r²SCAN+rVV10 was off by 0.33 eV on average (15% of their mean size), and too high in 4. On the same structures the error was 0.34 eV (15%) in HSE06-D3(BJ), 0.43 eV (19%) in rev-vdW-DF2, 0.49 eV (21%) in RPBE. Of 8 differences over 0.3 eV between those cases, r²SCAN+rVV10 had the right sign in 8, and was off by 0.63 eV (39%) on average. Most of the references rest on desorption peaks with an assumed prefactor, and are uncertain by about 15%. The largest misses, on diamond, are each for one mechanism. RPBE has no dispersion term, so can put a state that dispersion binds, as it does a large adsorbed molecule, far too high. The methods' agreement is therefore also counted without it."}], "members": [{"member": "at the two atoms of the upper terrace's last dimer (Si–Br and Si–H)", "note": "Its own record lists a doubt. In one of its states a bare dimer is flat, and the methods disagree on what that costs.", "r²SCAN+rVV10": 3.0, "HSE06-D3(BJ)": 3.01, "rev-vdW-DF2": 2.8, "RPBE": 2.55}, {"member": "at two neighbouring rebonded atoms at a step's foot (Si–Br and Si–H)", "r²SCAN+rVV10": 3.25, "HSE06-D3(BJ)": 3.28, "rev-vdW-DF2": 3.18, "RPBE": 2.82}], "agreement": {"margin": 0.03, "all methods but RPBE": {"on_each_member's_sign": {"agree": 2, "disagree": 0}, "on_each_pair's_order": {"agree": 1, "disagree": 0}}, "all methods": {"on_each_member's_sign": {"agree": 2, "disagree": 0}, "on_each_pair's_order": {"agree": 1, "disagree": 0}}, "HSE06-D3(BJ) against r²SCAN+rVV10": {"on_each_member's_sign": {"agree": 2, "disagree": 0}, "on_each_pair's_order": {"agree": 1, "disagree": 0}, "mean_difference": 0.02, "mean_absolute_difference_as_percent_of_the_mean_size": 0.6, "mean_absolute_difference_in_changes_between_members_as_percent_of_their_mean_size": 8.0}, "rev-vdW-DF2 against r²SCAN+rVV10": {"on_each_member's_sign": {"agree": 2, "disagree": 0}, "on_each_pair's_order": {"agree": 1, "disagree": 0}, "mean_difference": -0.135, "mean_absolute_difference_as_percent_of_the_mean_size": 4.3, "mean_absolute_difference_in_changes_between_members_as_percent_of_their_mean_size": 52.0}, "RPBE against r²SCAN+rVV10": {"on_each_member's_sign": {"agree": 2, "disagree": 0}, "on_each_pair's_order": {"agree": 1, "disagree": 0}, "mean_difference": -0.44, "mean_absolute_difference_as_percent_of_the_mean_size": 14.1, "mean_absolute_difference_in_changes_between_members_as_percent_of_their_mean_size": 8.0}}}]}